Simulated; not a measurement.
{"series": "Ions by the loss of NHMe2 from MF3(NHMe2), in the gas", "what_changes": "the central atom, M", "about": "These values are gathered from the members' own records, and the series may have further members that aren't given here. A pair of members is compared in the methods that have both. The methods disagree on it if two put it in opposite orders, each by more than any stated margin, and it's otherwise too close to tell if one is within that margin. Signs are counted likewise. A percentage is null where the mean size is within the margin. Agreement between methods doesn't show that they're right.", "quantities": [{"quantity": "the threshold at 0 K of dissociative ionisation, in eV", "methods_and_checks": ["A threshold is the least energy that an electron has to bring for the parts at rest, with no barrier or resonance calculated, and a negative one means that the step gives out energy. Single points in PySCF, in a triple-zeta basis with diffuse functions (quadruple zeta for CCSD(T)), on ωB97X-D3(BJ) structures, with a shared spin–orbit shift and, unless the value is vertical, zero-point energy. A member may never have been made. Each ion has the lowest form that any start reached. Other isomers weren't searched for, and may lie lower. The check that follows covers only the members that are marked as within it. On 16 measured thresholds of dissociative ionisation (of halomethanes, three hydrides and three carbonyls), ωB97M-V is off by a mean of 0.25 eV (2.1%), which passes the limit of 3% that was set beforehand, as do its trends."], "members": [{"member": "e⁻ + BF3(NHMe2) → BF3⁺ + HNMe2 + 2 e⁻", "note": "ωB97M-V is 0.44 eV from CCSD(T) for this value, so the main value is unsure.", "ωB97M-V": 16.4, "PBE0-D3(BJ)": 16.24, "r²SCAN-D4": 16.02, "B2GP-PLYP-D3(BJ)": 16.63, "CCSD(T)": 16.85}, {"member": "e⁻ + AlF3(NHMe2) → AlF3⁺ + HNMe2 + 2 e⁻", "note": "ωB97M-V is 0.44 eV from CCSD(T) for this value, so the main value is unsure.", "ωB97M-V": 16.08, "PBE0-D3(BJ)": 15.89, "r²SCAN-D4": 15.72, "B2GP-PLYP-D3(BJ)": 16.34, "CCSD(T)": 16.51}, {"member": "e⁻ + GaF3(NHMe2) → GaF3⁺ + HNMe2 + 2 e⁻", "note": "ωB97M-V is 0.44 eV from CCSD(T) for this value, so the main value is unsure.", "ωB97M-V": 15.65, "PBE0-D3(BJ)": 15.46, "r²SCAN-D4": 15.34, "B2GP-PLYP-D3(BJ)": 15.94, "CCSD(T)": 16.09}, {"member": "e⁻ + InF3(NHMe2) → InF3⁺ + HNMe2 + 2 e⁻", "note": "ωB97M-V is 0.37 eV from CCSD(T) for this value, so the main value is unsure.", "ωB97M-V": 14.6, "PBE0-D3(BJ)": 14.39, "r²SCAN-D4": 14.23, "B2GP-PLYP-D3(BJ)": 14.89, "CCSD(T)": 14.96}], "agreement": {"margin": 0.05, "all methods": {"on_each_member's_sign": {"agree": 4, "disagree": 0}, "on_each_pair's_order": {"agree": 6, "disagree": 0}}, "PBE0-D3(BJ) against ωB97M-V": {"on_each_member's_sign": {"agree": 4, "disagree": 0}, "on_each_pair's_order": {"agree": 6, "disagree": 0}, "mean_difference": -0.187, "mean_absolute_difference_as_percent_of_the_mean_size": 1.2, "mean_absolute_difference_in_changes_between_members_as_percent_of_their_mean_size": 2.6}, "r²SCAN-D4 against ωB97M-V": {"on_each_member's_sign": {"agree": 4, "disagree": 0}, "on_each_pair's_order": {"agree": 6, "disagree": 0}, "mean_difference": -0.355, "mean_absolute_difference_as_percent_of_the_mean_size": 2.3, "mean_absolute_difference_in_changes_between_members_as_percent_of_their_mean_size": 3.8}, "B2GP-PLYP-D3(BJ) against ωB97M-V": {"on_each_member's_sign": {"agree": 4, "disagree": 0}, "on_each_pair's_order": {"agree": 6, "disagree": 0}, "mean_difference": 0.268, "mean_absolute_difference_as_percent_of_the_mean_size": 1.7, "mean_absolute_difference_in_changes_between_members_as_percent_of_their_mean_size": 3.6}, "CCSD(T) against ωB97M-V": {"on_each_member's_sign": {"agree": 4, "disagree": 0}, "on_each_pair's_order": {"agree": 6, "disagree": 0}, "mean_difference": 0.42, "mean_absolute_difference_as_percent_of_the_mean_size": 2.7, "mean_absolute_difference_in_changes_between_members_as_percent_of_their_mean_size": 4.8}}}, {"quantity": "the threshold at 0 K of dissociative attachment, with the electron on what remains, in eV", "methods_and_checks": ["A threshold is the least energy that an electron has to bring for the parts at rest, with no barrier or resonance calculated, and a negative one means that the step gives out energy. Single points in PySCF, in a triple-zeta basis with diffuse functions (quadruple zeta for CCSD(T)), on ωB97X-D3(BJ) structures, with a shared spin–orbit shift and, unless the value is vertical, zero-point energy. A member may never have been made. Each ion has the lowest form that any start reached. Other isomers weren't searched for, and may lie lower. Thresholds of attachment aren't checked against measurements."], "members": [{"member": "e⁻ + BF3(NHMe2) → BF3⁻ + HNMe2", "ωB97M-V": 1.77, "PBE0-D3(BJ)": 1.62, "r²SCAN-D4": 1.6, "B2GP-PLYP-D3(BJ)": 1.77, "CCSD(T)": 1.86}, {"member": "e⁻ + AlF3(NHMe2) → AlF3⁻ + HNMe2", "ωB97M-V": 1.08, "PBE0-D3(BJ)": 0.86, "r²SCAN-D4": 0.89, "B2GP-PLYP-D3(BJ)": 1.03, "CCSD(T)": 1.02}, {"member": "e⁻ + GaF3(NHMe2) → GaF3⁻ + HNMe2", "ωB97M-V": -0.03, "PBE0-D3(BJ)": -0.07, "r²SCAN-D4": -0.07, "B2GP-PLYP-D3(BJ)": 0.08, "CCSD(T)": 0.12}, {"member": "e⁻ + InF3(NHMe2) → InF3⁻ + HNMe2", "ωB97M-V": -0.81, "PBE0-D3(BJ)": -0.87, "r²SCAN-D4": -0.89, "B2GP-PLYP-D3(BJ)": -0.77, "CCSD(T)": -0.73}], "agreement": {"margin": 0.05, "all methods": {"on_each_member's_sign": {"agree": 3, "disagree": 1}, "on_each_pair's_order": {"agree": 6, "disagree": 0}}, "PBE0-D3(BJ) against ωB97M-V": {"on_each_member's_sign": {"agree": 3, "disagree": 0, "too_close_to_tell": 1}, "on_each_pair's_order": {"agree": 6, "disagree": 0}, "mean_difference": -0.117, "mean_absolute_difference_as_percent_of_the_mean_size": 12.7, "mean_absolute_difference_in_changes_between_members_as_percent_of_their_mean_size": 7.1}, "r²SCAN-D4 against ωB97M-V": {"on_each_member's_sign": {"agree": 3, "disagree": 0, "too_close_to_tell": 1}, "on_each_pair's_order": {"agree": 6, "disagree": 0}, "mean_difference": -0.12, "mean_absolute_difference_as_percent_of_the_mean_size": 13.0, "mean_absolute_difference_in_changes_between_members_as_percent_of_their_mean_size": 6.1}, "B2GP-PLYP-D3(BJ) against ωB97M-V": {"on_each_member's_sign": {"agree": 3, "disagree": 0, "too_close_to_tell": 1}, "on_each_pair's_order": {"agree": 6, "disagree": 0}, "mean_difference": 0.025, "mean_absolute_difference_as_percent_of_the_mean_size": 5.4, "mean_absolute_difference_in_changes_between_members_as_percent_of_their_mean_size": 5.9}, "CCSD(T) against ωB97M-V": {"on_each_member's_sign": {"agree": 3, "disagree": 0, "too_close_to_tell": 1}, "on_each_pair's_order": {"agree": 6, "disagree": 0}, "mean_difference": 0.065, "mean_absolute_difference_as_percent_of_the_mean_size": 10.3, "mean_absolute_difference_in_changes_between_members_as_percent_of_their_mean_size": 7.2}}}]}